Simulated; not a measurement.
{"formula": "Co3B", "space_group": "Pnma", "property": "dilute substitutional solute", "of": {"solute": "Cu"}, "method": {"name": "r²SCAN supercell, relaxed in a fixed cell and corrected for its strain", "program": "dft", "known_error": "In pure non-magnetic metals, plain r²SCAN missed 22 measured heats of solution by 0.13 eV on average and up to 0.5, 32 changes of volume by 0.6 Å³ and up to 3.8, with transition metals' the worst, and 18 bindings with a vacancy by 0.07 eV and up to 0.2, and all three heats at saturation were 0.3 to 0.7 eV too high; no compound was checked; no magnet was checked in this functional."}, "notes": ["One atom of Cu took the place of one of Co or B in a ferromagnetic supercell of 96 atoms that repeats every 9.4 Å, and the atoms were relaxed in the fixed cell. Each of three unlike sites was calculated.", "An element's sites are numbered in the order in which the structure lists them.", "The remaining notes are on the crystal's structure and ground state.", "r²SCAN puts the magnetic metals Cr, Fe and Co too low in energy beside many of their compounds, so one that has been made can seem unstable, most of all where that element is among its competing phases.", "r²SCAN can give a metal moments that are too large, or that the real one lacks, and can choose the wrong order."], "structure": {"cell": {"a": 5.11, "b": 6.571, "c": 4.403}, "sites": [["Co", "4c", 0.0229, 0.25, 0.1345], ["Co", "8d", 0.1837, 0.0594, 0.6507], ["B", "4c", 0.3801, 0.25, 0.9392]], "relaxed_in": "r²SCAN", "starting_structure": "a measured one from the Crystallography Open Database"}, "values": {"replaces": "Co", "site": ["Co", "4c", 0.0229, 0.25, 0.1345], "heat_of_solution_from_its_element_eV": 0.41, "chemical_potential_of_the_replaced_atom_for_that_heat_from_its_element_eV": 0.0, "heat_of_solution_at_saturation_eV": 0.41, "change_of_volume_Å3_per_solute_atom": 1.2}, "ground_state": {"method": "r²SCAN", "program": "dft", "energy_above_hull_meV_per_atom": 36, "magnetic_order": "ferromagnetic"}, "notes_on_the_results": {"notes": ["Its heat of solution on Co1 is 0.41 eV, counted from fcc Cu (space group Fm-3m). By these energies the host lies above a mixture of other phases, and so can't grow in equilibrium. The conditions that those would set stand in for its growth, with a chemical potential, counted from the element at 0 K, of 0.00 eV for Co. The heat would be 0.57 eV on Co2 and 2.43 eV on B. None of the compounds of Cu that were calculated would form first in that growth, so the heat at saturation is the same. The higher the heat at saturation, the less dissolves. The host lies 36 meV per atom above its competing phases of other formulas, and is taken as level with them for the chemical potentials, which is a convention: setting them by the host and some of those phases could move a heat by many times that much.", "With the Cu on Co1, relaxing moves the nearest atoms: 2 B by 0.05 Å outwards on average. The Cu stays on the site, and as nearest neighbours has 2 B at 2.06 Å. By the cell's stress and the host's bulk modulus, each atom of Cu would swell the crystal by 1.2 Å³, or 14% of a mean atom's volume. The solute is set against the supercell relaxed without it, which lies 0.03 eV under the undistorted crystal. The Cu has next to no moment. It changes the crystal's net moment by −1.15 μB.", "On Co2 the Cu would change the volume by +1.2 Å³, has next to no moment, and has 3 B at 2.08 to 2.29 Å and 3 Co at 2.45 Å. On B it would change the volume by +10.4 Å³, has a moment of 0.18 μB along the host's, and has 9 Co at 2.19 to 2.55 Å.", "No site between the atoms was calculated. Each cell was relaxed again after the Cu had been pushed 0.3 Å off its place, so that no symmetry could hold it. That gained no more than 0.02 eV. A lower form may still have been missed. Zero-point motion and the entropy of vibrations are left out."]}, "run_times": {"this_property": ["Choice of a supercell: 1 s on 16 vCPUs (AMD EPYC).", "r²SCAN single point (16 atoms, 1,080 k-points, spin-polarised): 63 s on 16 vCPUs (AMD EPYC).", "r²SCAN single point, 8 runs (spin-polarised): from 40 s (16 atoms, 1,080 k-points) to 4.6 min (96 atoms, 18 k-points) on 16 vCPUs (AMD EPYC), summing to 24 min.", "r²SCAN single point, 6 runs (96 atoms, 180 k-points, spin-polarised): 10 to 26 min each on 32 vCPUs, summing to 2.0 h.", "r²SCAN relaxation in a fixed cell, 9 runs (96 atoms, 18 k-points, spin-polarised): from 6.1 min (4 steps) to 11 min (7 steps) on 16 vCPUs, summing to 72 min.", "Together these used 89 vCPU-hours.", "Its runs, timed or not, include those on the perfect crystal, but not any shared ones behind its elements' energies and its competing phases."]}}